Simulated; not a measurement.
{"formula": "ZnSb2O4", "space_group": "P4_2/mbc", "property": "point defect", "of": {"defect": "Cl on O's site", "site": ["O", "8h", 0.138, 0.4043, 0]}, "method": {"name": "r²SCAN supercell at one k-point, searched from several starting structures in PBEsol, corrected for its size, and set against HSE06's band edges", "program": "VASP 6.6.1, with our DFT code for the band edges and the permittivity, and pydefect 0.10.1 for the correction"}, "notes": ["Charges from +1 to −1 were calculated, in a supercell of 56 atoms whose images lie 10.4 Å apart. There, at one mean-value k-point, away from Γ, VASP relaxed twelve defect structures with PBEsol, and then, with r²SCAN, the best at each charge that the defect held. A relaxation stops, often at its first step in the second functional, once it is predicted to gain under 4 meV more in the first or 8 meV in the second, and that gain is counted. One that runs out of steps may have up to 50 meV left. The size correction (after Kumagai and Oba) uses a static permittivity of 10.3 to 11.8 by axis. Of two sites it is on the one that is lowest at a charge of +1, by 0.78 eV in PBEsol. Its other charges were started only there, and on another site its levels may differ.", "The remaining notes are on the crystal's structure and ground state.", "The gap in r²SCAN is typically 20 to 30% too narrow, by our tests."], "caution": "Some of these results are doubtful; see the notes after them.", "structure": {"cell": {"a": 8.559, "c": 5.949}, "sites": [["Zn", "4d", 0, 0.5, 0.25], ["Sb", "8h", 0.1633, 0.1782, 0], ["O", "8g", 0.1806, 0.6806, 0.25], ["O", "8h", 0.138, 0.4043, 0]], "relaxed_in": "r²SCAN", "starting_structure": "a measured one from the Crystallography Open Database"}, "values": {"host_band_gap_eV": 3.63, "stable_charges": null, "transition_levels": [{"charges": "+1/0", "above_valence_band_eV": null, "below_conduction_band_eV": null}, {"charges": "0/-1", "above_valence_band_eV": null, "below_conduction_band_eV": null}], "formation_energy_with_fermi_level_at_valence_band_top_eV": {"+1": -1.17, "0": null, "-1": 5.08}, "formation_energy_with_fermi_level_in_mid_gap_eV": null, "growth_for_these_energies": {"favours_the_defect": "most", "chemical_potentials_from_elements_at_0_K_eV": {"Cl": -1.7, "O": -2.36}, "in_equilibrium_with": ["elemental Sb", "solid ZnO from the Materials Project", "solid ZnSb₂O₃Cl₂ from the Materials Project"]}, "unpaired_electrons": {"+1": 0, "0": 1, "-1": 0}}, "ground_state": {"method": "r²SCAN", "program": "our DFT code", "energy_above_hull_meV_per_atom": 0, "magnetic_order": "none"}, "notes_on_the_results": {"notes": ["Aligned by the mean electrostatic potential, HSE06's valence-band top lies 0.43 eV below r²SCAN's, and its conduction-band bottom 0.18 eV above r²SCAN's, whose gap is 3.02 eV with the supercell's settings. These values leave out spin–orbit coupling, which hardly changes the ground state's gap. Unless it is said below, a deep level stays put while those edges move, so its depth changes by that edge's shift.", "The charges' crossing (+1/−1) lies 3.13 eV above the valence-band top.", "At a charge of +1, it has 2 Zn at 2.50 Å, 4 Sb at 2.70 to 3.10 Å and 4 O at 2.94 Å, where O had 2 Sb at 1.95 to 2.90 Å, 2 Zn at 2.07 Å and 4 O at 2.82 to 2.88 Å, and lies 0.4 Å off the site, and one Sb atom has moved 0.9 Å away from the defect's site. At a charge of −1, it has 2 Zn at 2.43 Å, 2 O at 2.91 Å and 4 Sb at 2.91 to 3.11 Å, where O had 2 Sb at 1.95 to 2.90 Å, 2 Zn at 2.07 Å and 2 O at 2.88 Å, and lies 0.3 Å off the site, and one Sb atom has moved 1.2 Å away from the defect's site. At a charge of 0 the defect has the localised electron. It is shared by two Sb, which close from 3.61 to 3.31 Å and hold 28% and 16% of its orbital. Another bond of 1.99 Å, between one O and one Sb, lengthens by 0.17 Å.", "The following capture's numbers are only for information, and aren't settled, since the energy of one of its two charges isn't. At a charge of 0 the defect can capture a hole from the valence-band top, which frees 2.78 eV. The atoms then move, by 3.6 amu^½ Å in mass-weighted distance, and give 0.76 eV to phonons, so the emission peaks at 2.02 eV. Of that relaxation, 0.25 eV is the correction for the cell's size, mostly for the ions' polarisation beyond it. The motion and its forces are only those within the cell. By the forces that set off that motion, the phonons' mean energy is 49 meV, and so the Huang–Rhys factor is 16. That makes the band 0.45 eV wide at half its height in the cold, and 0.53 eV at 300 K. The two states' parabolas cross 1.3 eV up, which is the classical barrier to capture without light. Any error in HSE06's gap passes into these energies.", "At a charge of 0 the electron is loosely trapped. In our tests such ones came out up to 1.1 eV deeper than in HSE06, so that charge's energy and levels aren't settled. That charge may be the lowest in mid-gap, so the energy there isn't settled.", "These numbers aren't settled, and are only for information. The charges that came out stable are +1, 0 and −1. With the Fermi level at the valence-band top, the formation energy came out at 1.61 eV at a charge of 0. A localised carrier's energy is from an orbital of the distorted cell without it, and moves with its band edge from r²SCAN to HSE06. Counted from the valence-band top, the runs put the level (+1/0) at 2.78 eV and the level (0/−1) at 3.48 eV. In mid-gap the formation energy came out at 0.64 eV.", "Cl₂ and O₂ are taken as no richer than at 1000 K and 1 bar, and all else is at 0 K. With the Fermi level less than 1.17 eV above the valence-band top its energy is below zero, so it would form until it had pushed the Fermi level back.", "Only the nearest neighbours are listed, so longer bonds may be left out. HSE06 often makes so wide a gap too narrow, by a few tenths of an eV or, in the widest, by over 2 eV, so levels may lie further from one edge or both than is given, and one just inside the true gap may be missed. The edges' error also passes into the formation energies of charged states, and of those with a shallow or localised carrier.", "The remaining notes are on the crystal's structure and ground state.", "Learned potentials relaxed some other structures of this formula and put them higher, and DFT didn't calculate them, so one may still be lower."], "on_the_method": {"known_error": "Twenty donors' levels were 0.15 eV from measured ones on average, but the seven deeper than 0.1 eV were 0.4 off and the worst 1.4; formation energies were 0.5 eV off for Schottky and Frenkel pairs, nearly all in halides, and a like calculation of neutral oxygen vacancies was 0.8 eV off."}}, "run_times": {"this_property": ["Our DFT code, r²SCAN single point (28 atoms, 24 k-points): 15 s on 4 vCPUs (AMD EPYC).", "Our DFT code, HSE06 single point with band energies (28 atoms, 16 k-points, bands at 2 k-points): 1.8 min on 16 vCPUs (AMD EPYC).", "Our DFT code, r²SCAN single point with band energies (28 atoms, 54 k-points, bands at 4 k-points): 21 s on 4 vCPUs (AMD EPYC).", "Our DFT code, r²SCAN DFPT Γ-point phonons, permittivity and Born charges with their ground state (28 atoms, 24 k-points, further k-points of its own for the field's response): 74 s on 16 vCPUs (AMD EPYC).", "pydefect, finite-size charge corrections, 15 runs: 2 to 3 s each on 4 vCPUs (AMD EPYC), summing to 34 s.", "Its runs, timed or not, include those on the perfect crystal, and any on an element, but not those behind its hull of competing phases."]}}